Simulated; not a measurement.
{"formula": "Rb2TlNiF6", "space_group": "R-3", "property": "altermagnetism and spin splitting", "method": {"name": "r²SCAN+U (U = 2.4 eV on Ni)", "program": "dft", "known_error": "Its classing of a given order agreed with a second analysis for all 137 antiferromagnets in our tests, so it is as sure as the calculated order and structure."}, "notes": ["These values belong to the calculated collinear order, which may well not be the real one, and another order would have others.", "In the calculated order, spins are opposed in all of the Ni–Ni pairs at 5.97 Å and in none at 6.15 Å. The real crystal's pattern can be another.", "The values leave out spin–orbit coupling.", "The remaining notes are on the crystal's structure and ground state.", "In our tests on five chlorides and bromides, the gap in r²SCAN with a U was up to 1.5 eV too narrow. We have tested no fluoride, whose gap may be several eV too narrow.", "r²SCAN+U can choose the wrong magnetic order, or give one to a crystal that really has none."], "caution": "The crystal's structure or ground state is in some doubt; see the notes after the results.", "values": {"is_altermagnet": false, "largest_spin_moment_within_a_sphere_μB": 1.7}, "structure": {"cell": {"a": 6.148, "c": 30.96}, "sites": [["Rb", "6c", 0, 0, 0.1207], ["Rb", "6c", 0, 0, 0.3707], ["Tl", "3a", 0, 0, 0], ["Tl", "3b", 0, 0, 0.5], ["Ni", "6c", 0, 0, 0.2442], ["F", "18f", 0.0129, 0.4847, 0.8711], ["F", "18f", 0.0333, 0.4817, 0.3877]], "relaxed_in": "r²SCAN+U (U = 2.4 eV on Ni)", "starting_structure": "a calculated one from the Open Quantum Materials Database"}, "ground_state": {"method": "r²SCAN+U", "program": "dft", "energy_above_hull_meV_per_atom": 56, "magnetic_order": "antiferromagnetic"}, "notes_on_the_results": {"notes": ["It isn't an altermagnet, since a translation takes one spin's atoms to the other's, which makes the two spins' bands the same at every k-point. None of the orders that were searched is one.", "The remaining notes are on the crystal's structure and ground state.", "The crystal's relaxation began in space group I4/m with 10 atoms in the primitive cell, and didn't keep that symmetry.", "Against the structure on which the magnetic orders were first compared, the lowest one's relaxation strains the crystal by up to 2.5% and shifts atoms by up to 0.36 Å."]}}